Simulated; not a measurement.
{"formula": "Sr8RhAu2", "space_group": "C2/m", "property": "orbital make-up of the electronic states", "method": {"name": "r²SCAN, with Löwdin's projections of the states", "program": "our DFT code", "known_error": "In our tests on 61 crystals, our DFT code and VASP agreed within 0.05 eV on a centre and 1 point on a share nine times in ten, but another choice of orbitals often changes a share by 10 to 60% of itself, and typically moves a centre by 0.1 eV, or by 0.3 for an early metal's d and 0.7 for a metal's p."}, "notes": ["Our DFT code projects the states on free atoms' orbitals, made orthogonal by Löwdin's method, and our own script averages over energy, so counts and shares are approximate.", "A shell's centre is the mean energy of the middle 80% of its filled states, over all its element's atoms, and its marks are the means around their 10% and 90% points. Its count includes its share of the bonds, so a formally empty shell has one too.", "Energies are from the Fermi level, and states are counted down to −12 eV. A shell may have gaps between its marks, so its centre is a mean and needn't be a level. Weight in a distant band can pull a mark far out, and the centre too.", "Densities of states are of both spins, and are converged to about 5%, except beside narrow peaks and in dips. Those at the Fermi level are averaged over about 0.1 eV, so beside a steep edge they take in its tail.", "The rest of the states lies in shells that aren't named, such as most elements' outer s, or in no orbital, as between the atoms. Most metals' empty p shells aren't projected on, so their neighbours' counts and shares take in part of that weight.", "The empty d shell of Sr is projected on for the shares, and not for the counts.", "The d shell of Sr is wide enough to take in part of the neighbours' states, so its weight at the Fermi level can be too high.", "These states are calculated without spin–orbit coupling, which would split Au 5d."], "structure": {"cell": {"a": 13.391, "b": 9.652, "c": 7.371, "beta": 107.78}, "sites": [["Sr", "4i", 0.133, 0, 0.7536], ["Sr", "4i", 0.4212, 0, 0.2295], ["Sr", "8j", 0.143, 0.2021, 0.2492], ["Rh", "2a", 0, 0, 0], ["Au", "4i", 0.3171, 0, 0.5604]], "relaxed_in": "r²SCAN", "starting_structure": "a calculated one from the Alexandria database"}, "values": {"filled_shells": {"Rh 4d": {"electrons_per_atom": 9.2, "centre_eV": -1.84, "lower_mark_eV": -2.0, "upper_mark_eV": -1.6}, "Au 5d": {"electrons_per_atom": 9.9, "centre_eV": -4.77, "lower_mark_eV": -4.9, "upper_mark_eV": -4.7}}, "states_at_the_fermi_level_per_eV_per_atom": 0.64, "mean_states_per_eV_per_atom_in_ranges_from_the_fermi_level": {"−1.5 to 0 eV": 0.58, "−0.3 to 0 eV": 0.53, "0 to 0.3 eV": 0.73, "0 to 1.5 eV": 1.07}, "shares_at_the_fermi_level_percent": {"Sr 4d": 68, "Rh 4d": 2, "Au 5d": 1, "the rest": 29}, "states_at_the_fermi_level_per_eV_per_atom_of_its_element": {"Sr 4d": 0.6, "Rh 4d": 0.14, "Au 5d": 0.025}}, "ground_state": {"method": "r²SCAN", "program": "our DFT code", "energy_above_hull_meV_per_atom": 9, "magnetic_order": "none"}, "notes_on_the_results": {"notes": ["Within 1.5 eV of the Fermi level the density of states, per eV and atom and averaged over about 0.1 eV, is highest (1.39) at +1.20 eV. Within 1.5 eV of the Fermi level it is lowest (0.47) at −0.85 eV."]}, "run_times": {"this_property": ["Our DFT code, r²SCAN single point with density of states, 2 runs (11 atoms, 5×5×5 k-mesh, 810-point k-mesh for the density of states): 98 s to 1.7 min each on 16 vCPUs (Intel Xeon).", "Of these, the runs added for the analysis of the shells (methods run: r²SCAN) used 26 vCPU-minutes.", "Of these, the runs added for the analysis of the Fermi level (methods run: r²SCAN) used 27 vCPU-minutes.", "A calculation may also rest on runs that weren't added for it."]}}